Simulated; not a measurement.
{"formula": "SrAg2Ge2", "space_group": "I4/mmm", "property": "Seebeck coefficient against doping and temperature", "of": {"carriers": "electrons"}, "method": {"name": "Boltzmann equation at a constant relaxation time, on r²SCAN's bands with spin–orbit coupling", "program": "The DFT code and BoltzTraP2 26.3.1", "known_error": "In our tests on six undoped semimetals at 300 K, it had the wrong sign in four, and missed the measured coefficients by 9 to 177 μV/K. In later tests with the DFT code on ScAs and WSi₂, whose bands overlap by over 1 eV, it had the right signs, and missed their small coefficients by up to 7 μV/K. Our only test on a doped crystal whose bands overlap by over 0.1 eV in r²SCAN was Cu₃SbSe₄, which is really a semiconductor, and there it missed measured coefficients by up to 340 μV/K."}, "notes": ["Each mass is that of one parabolic band with as many electrons and the same conductivity or Seebeck coefficient. Those are of the electrons alone, and count the undoped crystal's own among them.", "The values without an axis are for grains of all orientations side by side.", "While one sign of carrier conducts, the coefficient depends on how the relaxation time changes with energy, and not on its length. The second set of values has scattering in proportion to the density of states, which in doped crystals missed measurements by more, nearly always falling short, and sometimes had the wrong sign. Among undoped semimetals it had the measured sign in CoSi, NbP, NbAs, TaAs and ScAs, but on r²SCAN's bands not in Fe₂VAl.", "Doping only moves the Fermi level in the static crystal's bands, which is crude at 10²¹ per cm³. Phonon drag and polarons are left out, and whether the crystal can be so doped or so heated isn't calculated."], "caution": "Some of these results are doubtful; see the notes after them.", "values": {"net_doping_per_cm3": [1e+18, 1e+19, 1e+20, 1e+21], "seebeck_coefficient_microvolt_per_K": {"300 K": [2, 2, 2, 1], "600 K": [3, 3, 3, 3], "900 K": [5, 5, 5, 5]}, "seebeck_coefficient_with_scattering_by_density_of_states_microvolt_per_K": {"300 K": [-1, -1, -1, -4], "600 K": [-3, -3, -3, -3], "900 K": [-3, -3, -3, -3]}, "seebeck_coefficient_by_axis_microvolt_per_K": {"a": {"300 K": [-2, -2, -2, -2], "600 K": [-3, -3, -3, -3], "900 K": [-3, -3, -3, -3]}, "c": {"300 K": [6, 6, 6, 5], "600 K": [11, 11, 11, 10], "900 K": [15, 15, 15, 15]}}, "conductivity_over_relaxation_time_1e18_per_ohm_m_s": {"300 K": [580, 580, 580, 570], "600 K": [580, 580, 580, 570], "900 K": [580, 580, 580, 570]}, "conductivity_over_relaxation_time_by_axis_1e18_per_ohm_m_s": {"a": {"300 K": [480, 480, 480, 490], "600 K": [480, 480, 480, 490], "900 K": [480, 480, 480, 480]}, "c": {"300 K": [790, 790, 780, 740], "600 K": [790, 790, 790, 750], "900 K": [790, 790, 790, 750]}}, "undoped_seebeck_coefficient_microvolt_per_K": {"300 K": 2, "600 K": 3, "900 K": 5}, "undoped_seebeck_coefficient_with_scattering_by_density_of_states_microvolt_per_K": {"300 K": -1, "600 K": -3, "900 K": -3}, "undoped_seebeck_coefficient_by_axis_microvolt_per_K": {"a": {"300 K": -2, "600 K": -3, "900 K": -3}, "c": {"300 K": 6, "600 K": 11, "900 K": 15}}, "undoped_conductivity_over_relaxation_time_1e18_per_ohm_m_s": {"300 K": 580, "600 K": 580, "900 K": 580}, "undoped_conductivity_over_relaxation_time_by_axis_1e18_per_ohm_m_s": {"a": {"300 K": 480, "600 K": 480, "900 K": 480}, "c": {"300 K": 790, "600 K": 790, "900 K": 790}}, "undoped_carriers_of_each_sign_per_cm3": {"300 K": 6.2e+21, "600 K": 6.2e+21, "900 K": 6.2e+21}, "fermi_level_above_the_conduction_band_bottom_eV": {"300 K": [1.44, 1.45, 1.45, 1.52], "600 K": [1.45, 1.45, 1.45, 1.52], "900 K": [1.45, 1.45, 1.46, 1.52]}, "conductivity_mass_in_electron_masses": {"300 K": [0.72, 0.72, 0.72, 0.73], "600 K": [0.72, 0.72, 0.72, 0.73], "900 K": [0.72, 0.73, 0.73, 0.73]}, "seebeck_mass_in_electron_masses": {"300 K": [0.71, 0.71, 0.71, 0.67], "600 K": [0.68, 0.68, 0.68, 0.64], "900 K": [0.64, 0.64, 0.64, 0.6]}, "overlap_of_these_bands_eV": 3.02}, "structure": {"cell": {"a": 4.469, "c": 10.766}, "sites": [["Sr", "2a", 0, 0, 0], ["Ag", "4d", 0, 0.5, 0.25], ["Ge", "4e", 0, 0, 0.3861]], "relaxed_in": "r²SCAN", "starting_structure": "a measured one from the Crystallography Open Database"}, "ground_state": {"method": "r²SCAN", "program": "dft", "energy_above_hull_meV_per_atom": 0, "magnetic_order": "none"}, "notes_on_the_results": {"notes": ["The undoped crystal's own electrons and holes change the coefficient by 10 μV/K or more up to 10²¹ per cm³ at 300 K, up to 10²¹ at 600 K and up to 10²¹ at 900 K, and the second set's often at heavier doping and lower temperature too. Those values, of which some even have their sign reversed, hang on the overlap, and on giving electrons and holes the same relaxation time. r²SCAN can close a real gap.", "The bands have an overlap of 3.02 eV, against an overlap of 2.95 eV without spin–orbit coupling. A narrow gap or an overlap can change much with the method, and these results with it.", "Within 0.3 eV of their bottom, the conduction bands have minima at the zone-boundary point k = (0.5, 0.5, 0.5) (2 valleys). Here k is in the reciprocal axes of the conventional cell. Valleys with a barrier of under 15 meV between them count as one.", "BoltzTraP2 interpolated the bands from 805 k-points that symmetry leaves distinct, and misses further points in and around the overlap by about 12 meV.", "If the real crystal has a gap, even HSE06 may leave it too narrow or closed, since the structure was relaxed without one, which can move the bonds that set it.", "The undoped values hang on the overlap, and the coefficient above all on the assumption that electrons and holes have the same relaxation time. At 300, 600 and 900 K the two sets disagree even in its sign, so the bands alone don't settle it.", "No doping that was calculated gives the coefficient the carriers' own sign, so they have no power factor."]}, "run_times": {"this_property": ["r²SCAN+SOC single point with band energies, 4 runs (5 atoms, 512 k-points): from 10 s (bands at 48 k-points) to 27 s (bands at 262 k-points) on 16 vCPUs (AMD EPYC), summing to 81 s.", "BoltzTraP2, band interpolation and Boltzmann transport (5 atoms, 8 bands, 805 irreducible k-points): 32 s on 4 vCPUs (AMD EPYC).", "BoltzTraP2, band interpolation and search for valleys (5 atoms, 8 bands, 805 irreducible k-points): 26 s on 4 vCPUs (AMD EPYC).", "Together these used 25 vCPU-minutes."]}}